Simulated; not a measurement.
{"formula": "CaCo2Zn", "space_group": "R3m", "property": "optical response and colour of a metal", "method": {"name": "r²SCAN", "program": "dft", "known_error": "In our tests on 21 metals, its reflectance near 633 nm missed the measured one by 4 percentage points in the median, but by 19 to 28 in copper, TiN and AuAl₂, and in an earlier test by 38 in VN."}, "notes": ["The spectrum is that of independent particles, without local fields or spin–orbit coupling. The free electrons' damping isn't calculated, but taken as 0.1 eV. The transitions between bands are smeared by 0.1 eV, and their lifetimes, which would smooth peaks and dips, are left out.", "A reflectance is a flat surface's at normal incidence, and the colour is that of its mirror reflection in daylight. They and ε are means over polarisations. The film is free-standing and has that mean ε, and the sunlight is AM1.5G. The sphere is far smaller than the wavelength, and a value for a range is a mean over photon energy. The dip is the lowest clear local minimum from 390 to 750 nm, and its place is only rough.", "These are the figures of the magnetic order that is given, and can change much with that order. The plasma energy and colour can be far off if the moments are false.", "The lowest plasmon is taken as the first energy at which ε₁ rises through zero with an ε₂ under 2, or under 5 if that zero is sharp. The strongest peak of energy loss can lie far higher. Over 8 eV ε₁ often grazes zero, so the plasmon can be many eV wide, and another zero could have counted. Its energy hasn't been tested against measurement.", "The remaining notes are on the crystal's structure and ground state.", "r²SCAN puts the magnetic metals Cr, Fe and Co too low in energy beside many of their compounds, so one that has been made can seem unstable, most of all where that element is among its competing phases.", "r²SCAN can give a metal moments that are too large, or that the real one lacks, and can choose the wrong order."], "structure": {"cell": {"a": 4.02, "c": 15.408}, "sites": [["Ca", "3a", 0, 0, 0], ["Co", "3a", 0, 0, 0.1928], ["Co", "3a", 0, 0, 0.5199], ["Zn", "3a", 0, 0, 0.805]], "relaxed_in": "r²SCAN", "starting_structure": "a calculated one from the Alexandria database"}, "values": {"unscreened_plasma_energy_of_free_electrons_eV": 4.17, "least_unscreened_plasma_energy_over_polarisations_eV": 2.45, "polarisation_of_plasmon_and_onset": "across c", "lowest_plasmon_eV": 12.07, "interband_onset_eV": null, "reflectance_percent": {"450 nm": 51, "550 nm": 51, "633 nm": 47, "650 nm": 47}, "permittivity_at_633_nm": {"ε1": 2.4, "ε2": 15}, "dip_in_reflectance": {"wavelength_nm": 650, "reflectance_percent": 47}, "interband_ε2": {"0.5 eV": 56, "0.75 eV": 30, "1 eV": 17, "1.25 eV": 15, "1.5 eV": 16, "2 eV": 16, "3 eV": 12, "5 eV": 3.2}, "colour_CIELAB": {"L*": 76, "a*": -2, "b*": 0, "C*": 2}, "sunlight_absorbed_by_an_opaque_piece_percent": 46, "daylight_through_a_10_nm_film_percent": 29, "width_of_hyperbolic_range_eV": 0.0, "absorption_of_a_small_sphere_in_water_um2_per_um3": {"400 to 700 nm": 16, "700 to 1350 nm": 6.6}, "mean_interband_ε2_from_800_to_2500_nm": 24}, "ground_state": {"method": "r²SCAN", "program": "dft", "energy_above_hull_meV_per_atom": 110, "magnetic_order": "ferromagnetic"}, "notes_on_the_results": {"notes": ["The free electrons' plasma energy is 4.17 eV (4.8 across c and 2.5 along c). The plasmon is given for light polarised across c, where the crystal conducts best. With the transitions between bands, the lowest plasmon lies at 12.07 eV, where that polarisation's ε₁ rises through zero and ε₂, with the free electrons' part, is 0.90.", "Up to 8 eV, the mean ε₂ of the transitions between bands has a local peak of 58 at 0.5 eV. For light polarised across c, the ε₂ of the transitions between bands is already over 1 at 0.3 eV, the lowest energy that is looked at, so no onset is given. A clear window, in which it stays under 1 just above the plasmon, is looked for only where the plasmon lies under 5 eV.", "At 633 nm, by axis, ε is −0.93 + 19i across c and 9.2 + 8.5i along c. Depending on the polarisation, it reflects 54% across c and 35% along c, a contrast of 19 points.", "Between 0.5 and 5 eV, a small sphere of it in water absorbs with its most prominent peak at 4.84 eV, where its cross-section for each volume is 155 μm² per μm³ and ε is −3.3 + 2.6i for the polarisation that absorbs most. The sphere's plasmon needs ε₁ near −3.5 and a small ε₂.", "From 0.73 eV to 4.09 eV, ε₁ is negative for one polarisation and positive for another, and that is the widest of several such stretches. But to count as hyperbolic it has to be larger in size than ε₂ in both, and no such range is 0.05 eV wide. Within that stretch it comes nearest at 0.91 eV, where ε is −29 + 30i across c and 6.4 + 6.3i along c."]}, "run_times": {"this_property": ["r²SCAN single point with independent-particle optics (4 atoms, 4,000 k-points, 68 bands, k·p interpolation between the k-points, spin-polarised): 3.0 min on 16 vCPUs (Intel Xeon)."]}}